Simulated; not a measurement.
{"formula": "YPu3Te4", "space_group": "Cmmm", "property": "band gap", "method": {"name": "HSE06, without phonons or spin–orbit coupling", "program": "dft", "known_error": "In our tests HSE06 left no gap in two magnets that are measured to have one of about 1 eV or more."}, "notes": ["The calculation keeps the crystal's symmetry, so it could miss a gap that needs orbitals or charges to order, or atoms to pair.", "The remaining notes are on the crystal's structure and ground state.", "A partly filled 5f shell has several states in r²SCAN, and a calculation can end in one that is up to 0.1 eV per atom above the lowest, with another gap and another ranking of the magnetic orders. In our tests, r²SCAN's volumes for metals with moments on plutonium ran from 6% too small to 10% too large.", "The ground state's moments on plutonium are the spins alone, without the orbital moments that spin–orbit coupling brings. The real moments on plutonium, and their order, may be quite different, and in many such metals they vanish.", "DFT can miss strong correlation in the 5f bands of plutonium, so the real states at the Fermi level may be quite different.", "r²SCAN+rVV10 can give a metal moments that are too large, or that the real one lacks, and can choose the wrong order."], "caution": "The crystal's structure or ground state is in some doubt; see the notes after the results.", "values": {"band_gap_eV": 0.0}, "structure": {"cell": {"a": 8.936, "b": 12.524, "c": 4.385}, "sites": [["Y", "2a", 0, 0, 0], ["Pu", "2b", 0.5, 0, 0], ["Pu", "4f", 0.25, 0.25, 0.5], ["Te", "4h", 0.2445, 0, 0.5], ["Te", "4i", 0, 0.2471, 0]], "relaxed_in": "r²SCAN+rVV10", "starting_structure": "a calculated one from the Alexandria database"}, "ground_state": {"method": "r²SCAN+rVV10", "program": "dft", "energy_above_hull_meV_per_atom": 0, "band_gap_eV": 0.0, "band_gap_with_spin_orbit_eV": 0.0, "magnetic_order": "ferrimagnetic", "kind_of_order_is_decided_in_this_method": false}, "notes_on_the_results": {"notes": ["Neither spin has a gap at the Fermi level in HSE06.", "The remaining notes are on the crystal's structure and ground state.", "The magnetic order is undecided, since the lowest states are too close to rank with confidence.", "In its magnetic order, a distortion strains the crystal by up to 1.0%, which is averaged out in the structure that is given."]}, "run_times": {"this_property": ["HSE06 single point with band energies, 2 runs (8 atoms, 54 k-points, bands at 13 k-points, spin-polarised): 22 to 29 min each on 16 vCPUs (Intel Xeon).", "PBEsol+U single point, 3 runs (8 atoms, 12 k-points, spin-polarised): 13 s to 3.5 min each on 4 vCPUs (Intel Xeon), summing to 4.7 min.", "PBEsol+U search for the lowest filling of the orbitals (8 atoms, 12 k-points, spin-polarised, light settings): 2.4 min on 4 vCPUs (Intel Xeon).", "HSE06 single point with band energies, with its SCF unconverged, 4 runs (8 atoms, 54 k-points, bands at 13 k-points, spin-polarised): 65 s to 6.2 min each on 16 vCPUs, summing to 17 min.", "Together these used 19 vCPU-hours."]}}